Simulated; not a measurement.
{"material": "amorphous SiO₂/largely crystalline HfO₂ with an oxide layer of 75% Al and 25% P", "family": "dipole layers between amorphous silica and largely crystalline hafnia", "design": {"dopant": "Al", "codopant": "P", "share": 25}, "added_cations_1e14_per_cm2": {"Al": 5.44, "P": 1.81}, "method": "Learned potentials made this structure. NEP89 quenched the two films, and PET-MAD relaxed them, and then, with every mass set to 25 u, melted the middle of the stack at 5000 K, held it at 3200 K for 4.5 ps, cooled it to 1400 K in 9 ps and then to 100 K, and relaxed it. r²SCAN at 500 eV (PAW, Γ point, dipole correction) then relaxed it for up to 12 steps, towards 0.12 eV/Å. Atoms tagged 0 stayed where the potentials put them, and those tagged 2 moved as one body. The undoped stacks' and crystalline oxides' values were calculated beforehand in the DFT code, with the same PAW files. A threshold shift is the vacuum step of a blank, which is the same stack with a layer of HfO₂, less this stack's. In trials with P alone, no chain of bonds joined the silica to the hafnia in 3 of 16 cells. The shift of such a cell is that of two separate faces with the oxide between them, and not of a bonded gate stack.", "check_against_measurements": "This method missed its check: for six elements, differences between mean shifts were 0.32 V off, where 0.25 was allowed and predicting no change gives 0.44. That supports a large change's direction, and not its size. The other quantities are unchecked. Measured with Al alone, in other stacks: +40 mV for each 10¹⁴/cm² (Suarez-Segovia et al., IEEE Electron Device Letters), and +0.12 V for 0.56 nm of its oxide (Zheng et al., IEEE Transactions on Electron Devices, 2022). No measured shift was compared for P.", "limits": "There is no silicon channel, gate metal or fixed charge, and the layer was put at the interface by hand. The potentials have no explicit long-range electrostatics. PET-MAD's energies favour large dipoles more than r²SCAN's do, so it probably exaggerates differences between layers. The slab's free faces can set its gap. The melt's height is fixed by an assumed volume for each oxide, which the added thickness mostly repeats.", "note": "This is one small glass. Its step scatters from glass to glass by 0.6 to 1.2 V, depending on the layer, so only the mean of many is a prediction. A state's shares are as the DFT code divides it among the atoms, and another division would give other shares.", "zero_of_the_shifts": "The blank only adds HfO₂ to HfO₂, which should shift nothing, yet its vacuum step lies 0.26 ± 0.05 V from that of the stack with no layer, for an unknown cause. So the zero of these shifts is unsure by about that much, and those from the blank were mostly more negative than the measured ones.", "threshold_shift_of_all_cells_V": {"mean": 0.041, "standard_error": 0.094, "cells": 127, "mean_from_the_stack_with_no_layer": 0.302}, "r2SCAN": {"vacuum_step_hafnia_less_silica_eV": -2.917, "slab_gap_eV": 3.45, "highest_filled_state_shares": {"O": 0.95, "Si": 0.03, "Hf": 0.0, "Al": 0.01, "P": 0.0}, "lowest_empty_state_shares": {"O": 0.41, "Si": 0.0, "Hf": 0.59, "Al": 0.0, "P": 0.0}, "threshold_shift_V": 1.059, "largest_force_left_eV_per_angstrom": 0.082, "dopants": {"Al": {"effective_coordination_number": 3.87, "oxygen_bond_angstrom": 1.754, "share_of_its_oxygens_on_Si": 0.18, "share_of_its_oxygens_on_Hf": 0.71}, "P": {"effective_coordination_number": 3.99, "oxygen_bond_angstrom": 1.529, "share_of_its_oxygens_on_Si": 0.12, "share_of_its_oxygens_on_Hf": 0.62}}, "Si_O_Si_bridges": 45, "oxygens_on_one_Si": 6, "O_O_bonds": 0}, "structure_from_the_learned_potentials": {"cell_angstrom": [10.5, 10.5, 29.0], "elements": "O O Si O Si O O O O O Si Si O O O O O O O Si O O Si O O O O O Si O O O O Si O Si O Si O O Si O O O Si O O O Si O Si Si Si Si Si O O O O O O O O O Si Si Si Si O Si O Si Hf O O O Hf Hf O O O O O O Hf Hf O O O O O O O O O O O O O O O Hf Hf O O Hf Hf O O Hf Hf O O O Hf O O Hf Hf Hf O Hf O O O O O Hf O O Hf Hf O Hf O O O O Hf Hf O O Hf Hf O O O Al Al Al O O Al O O P P Al O O Al O O O O O", "tags": "0001001101111000001110110011010100000101011001001011111111001111100000001122122121212221211112212222221121111222212211221121211222112111121211121111111111111111111111", "positions_angstrom": [[3.497, 2.172, 6.255], [4.709, 10.22, 8.582], [0.591, 2.062, 8.617], [7.422, 2.537, 9.289], [2.102, 1.363, 6.265], [1.678, 7.81, 5.157], [10.468, 4.258, 12.161], [3.254, 3.62, 11.273], [9.574, 1.588, 8.273], [8.775, 0.434, 10.411], [6.987, 4.017, 9.725], [9.496, 5.251, 11.336], [5.789, 3.987, 10.775], [1.025, 2.388, 5.599], [9.637, 4.157, 6.348], [4.038, 8.484, 5.809], [7.383, 0.137, 8.224], [5.687, 0.768, 6.415], [4.595, 8.378, 10.78], [4.479, 4.673, 11.44], [10.327, 6.035, 10.191], [10.448, 8.305, 8.89], [4.523, 1.022, 9.539], [8.294, 4.548, 10.523], [1.365, 6.654, 7.537], [8.922, 6.267, 7.968], [8.309, 7.698, 10.268], [2.305, 7.772, 9.801], [2.509, 8.99, 5.915], [0.588, 1.795, 10.231], [2.26, 10.498, 5.39], [3.118, 1.225, 10.335], [4.19, 7.248, 8.185], [8.236, 1.189, 9.092], [9.948, 6.637, 5.622], [6.011, 10.142, 7.556], [7.526, 5.428, 5.928], [3.862, 7.324, 9.799], [5.747, 3.474, 6.329], [5.561, 9.753, 12.743], [4.978, 2.168, 6.869], [0.221, 10.169, 12.084], [6.411, 2.998, 17.824], [4.911, 2.234, 8.512], [9.001, 5.64, 6.476], [8.462, 8.865, 12.816], [5.216, 6.1, 6.29], [1.629, 1.094, 7.813], [0.192, 2.878, 12.917], [0.963, 3.523, 7.976], [5.171, 8.249, 12.315], [9.456, 7.084, 9.282], [5.486, 0.781, 12.268], [2.973, 2.117, 11.735], [8.057, 7.607, 11.903], [4.074, 5.883, 10.447], [4.696, 4.984, 12.975], [1.626, 2.21, 12.659], [6.573, 4.87, 8.382], [2.074, 9.091, 7.467], [0.17, 1.809, 16.709], [5.666, 0.9, 10.665], [9.577, 1.782, 12.433], [4.053, 1.434, 12.718], [10.146, 0.82, 11.163], [6.244, 4.941, 6.775], [4.938, 7.596, 6.817], [1.471, 7.997, 8.463], [6.199, 8.6, 7.089], [1.042, 6.544, 5.938], [1.518, 5.007, 5.655], [0.704, 3.779, 6.374], [6.24, 8.837, 19.674], [2.846, 7.326, 17.989], [6.401, 6.508, 22.028], [9.901, 3.985, 21.838], [7.042, 4.533, 16.476], [8.15, 5.392, 22.32], [8.146, 9.272, 23.774], [1.683, 9.639, 17.637], [6.4, 3.983, 21.836], [4.756, 2.654, 19.765], [2.9, 6.507, 22.03], [3.095, 1.863, 17.973], [4.65, 5.393, 22.32], [1.149, 0.145, 22.306], [8.153, 6.833, 23.84], [8.118, 6.336, 16.507], [9.899, 1.264, 22.02], [1.49, 10.491, 20.071], [10.24, 5.509, 18.234], [0.966, 4.1, 16.28], [9.674, 8.446, 17.712], [4.648, 9.272, 23.778], [4.65, 6.832, 23.843], [0.904, 7.809, 19.956], [6.397, 9.236, 21.824], [4.648, 4.019, 23.789], [9.9, 6.51, 22.018], [4.648, 1.577, 23.835], [9.9, 9.239, 21.822], [6.401, 7.982, 23.411], [2.506, 8.744, 19.532], [5.104, 10.452, 19.27], [2.9, 9.233, 21.824], [9.733, 8.823, 19.715], [10.06, 4.228, 19.694], [1.003, 2.734, 19.39], [8.154, 0.926, 14.989], [1.149, 5.393, 22.319], [9.9, 7.98, 23.405], [1.151, 4.019, 23.791], [1.149, 1.576, 23.837], [10.316, 2.921, 14.492], [2.9, 7.982, 23.411], [2.899, 1.26, 22.019], [7.323, 8.9, 15.708], [4.544, 6.418, 18.588], [9.9, 2.726, 23.418], [6.399, 2.725, 23.416], [6.435, 3.553, 14.984], [1.298, 1.057, 18.264], [8.148, 4.019, 23.792], [8.168, 4.912, 20.206], [2.898, 3.983, 21.835], [7.491, 0.538, 17.876], [4.661, 5.162, 20.224], [4.648, 0.144, 22.304], [1.145, 6.832, 23.84], [6.399, 1.26, 22.022], [9.419, 10.278, 13.708], [2.893, 3.642, 19.702], [8.149, 1.577, 23.839], [5.062, 1.498, 17.994], [8.968, 3.638, 16.464], [3.135, 5.813, 15.318], [8.035, 7.927, 19.859], [1.148, 9.271, 23.777], [1.984, 5.776, 16.766], [8.149, 0.146, 22.305], [1.305, 5.032, 20.286], [6.229, 5.368, 18.225], [6.387, 3.985, 19.674], [2.9, 2.726, 23.414], [4.282, 7.622, 13.469], [4.461, 7.891, 20.018], [5.788, 6.146, 15.598], [6.644, 1.907, 14.645], [4.517, 6.098, 14.286], [6.728, 7.452, 16.334], [8.908, 6.308, 12.405], [9.807, 0.346, 18.782], [0.509, 8.853, 16.534], [3.239, 4.772, 18.113], [7.923, 0.024, 20.172], [8.423, 0.955, 19.022], [10.334, 3.133, 16.023], [7.239, 0.0, 16.166], [6.501, 7.321, 12.147], [5.898, 7.912, 17.88], [9.624, 6.737, 17.2], [6.63, 1.597, 12.976], [0.062, 9.718, 15.131], [8.468, 2.418, 19.4], [0.569, 7.11, 16.189], [5.746, 0.982, 16.028]]}, "structure_after_r2SCAN": {"cell_angstrom": [10.5, 10.5, 29.0], "elements": "O O Si O Si O O O O O Si Si O O O O O O O Si O O Si O O O O O Si O O O O Si O Si O Si O O Si O O O Si O O O Si O Si Si Si Si Si O O O O O O O O O Si Si Si Si O Si O Si Hf O O O Hf Hf O O O O O O Hf Hf O O O O O O O O O O O O O O O Hf Hf O O Hf Hf O O Hf Hf O O O Hf O O Hf Hf Hf O Hf O O O O O Hf O O Hf Hf O Hf O O O O Hf Hf O O Hf Hf O O O Al Al Al O O Al O O P P Al O O Al O O O O O", "tags": "0001001101111000001110110011010100000101011001001011111111001111100000001122122121212221211112212222221121111222212211221121211222112111121211121111111111111111111111", "positions_angstrom": [[3.497, 2.172, 6.255], [4.709, 10.22, 8.582], [0.591, 2.062, 8.617], [7.399, 2.527, 9.216], [2.102, 1.363, 6.265], [1.678, 7.81, 5.157], [10.635, 4.173, 11.996], [3.429, 3.641, 11.424], [9.574, 1.588, 8.273], [8.776, 0.515, 10.46], [7.056, 4.011, 9.682], [9.61, 5.168, 11.247], [5.911, 4.027, 10.783], [1.025, 2.388, 5.599], [9.637, 4.157, 6.348], [4.038, 8.484, 5.809], [7.383, 0.137, 8.224], [5.687, 0.768, 6.415], [4.665, 8.39, 10.773], [4.634, 4.727, 11.478], [10.414, 6.025, 10.142], [10.448, 8.305, 8.89], [4.573, 1.025, 9.541], [8.428, 4.467, 10.415], [1.365, 6.654, 7.537], [8.922, 6.267, 7.968], [8.374, 7.641, 10.29], [2.333, 7.784, 9.798], [2.509, 8.99, 5.915], [0.627, 1.814, 10.229], [2.26, 10.498, 5.39], [3.204, 1.251, 10.392], [4.19, 7.248, 8.185], [8.236, 1.189, 9.092], [9.948, 6.637, 5.622], [6.011, 10.142, 7.556], [7.526, 5.428, 5.928], [3.89, 7.336, 9.803], [5.747, 3.474, 6.329], [5.833, 9.782, 12.674], [4.978, 2.168, 6.869], [0.312, 10.118, 11.96], [7.039, 3.236, 17.683], [4.911, 2.234, 8.512], [9.001, 5.64, 6.476], [8.72, 8.7, 12.863], [5.216, 6.1, 6.29], [1.629, 1.094, 7.813], [0.387, 2.88, 12.878], [0.963, 3.523, 7.976], [5.331, 8.304, 12.266], [9.495, 7.059, 9.265], [5.681, 0.816, 12.246], [3.155, 2.115, 11.797], [8.202, 7.513, 11.921], [4.126, 5.91, 10.496], [4.984, 5.064, 12.986], [1.803, 2.162, 12.7], [6.573, 4.87, 8.382], [2.074, 9.091, 7.467], [0.806, 1.985, 16.548], [5.752, 0.926, 10.638], [9.773, 1.745, 12.508], [4.247, 1.411, 12.756], [10.198, 0.833, 11.147], [6.244, 4.941, 6.775], [4.938, 7.596, 6.817], [1.471, 7.997, 8.463], [6.199, 8.6, 7.089], [1.042, 6.544, 5.938], [1.518, 5.007, 5.655], [0.704, 3.779, 6.374], [6.942, 9.048, 19.529], [3.487, 7.528, 17.923], [7.115, 6.738, 21.888], [10.615, 4.215, 21.699], [7.711, 4.75, 16.313], [8.864, 5.623, 22.181], [8.86, 9.502, 23.634], [2.368, 9.874, 17.474], [7.114, 4.214, 21.697], [5.465, 2.888, 19.686], [3.614, 6.738, 21.89], [3.755, 2.116, 17.939], [5.364, 5.624, 22.18], [1.863, 0.375, 22.166], [8.867, 7.063, 23.701], [8.806, 6.557, 16.357], [10.613, 1.495, 21.88], [2.186, 10.729, 19.924], [10.998, 5.783, 18.088], [1.578, 4.275, 16.102], [10.39, 8.669, 17.581], [5.362, 9.503, 23.638], [5.364, 7.062, 23.704], [1.61, 8.061, 19.865], [7.111, 9.466, 21.685], [5.362, 4.249, 23.65], [10.614, 6.74, 21.879], [5.362, 1.807, 23.695], [10.614, 9.469, 21.683], [7.115, 8.213, 23.271], [3.213, 8.972, 19.402], [5.772, 10.678, 19.214], [3.614, 9.464, 21.684], [10.435, 9.052, 19.57], [10.751, 4.47, 19.539], [1.638, 2.96, 19.226], [8.637, 1.102, 14.852], [1.863, 5.623, 22.179], [10.614, 8.211, 23.266], [1.865, 4.249, 23.651], [1.863, 1.807, 23.697], [10.606, 3.214, 14.44], [3.614, 8.212, 23.272], [3.613, 1.49, 21.879], [8.048, 9.141, 15.57], [5.222, 6.64, 18.437], [10.614, 2.956, 23.279], [7.114, 2.956, 23.277], [7.179, 3.724, 14.832], [1.958, 1.273, 18.106], [8.862, 4.249, 23.653], [8.871, 5.153, 20.056], [3.612, 4.214, 21.696], [8.142, 0.759, 17.779], [5.399, 5.416, 20.091], [5.362, 0.374, 22.165], [1.859, 7.062, 23.701], [7.113, 1.49, 21.883], [9.704, 10.168, 13.684], [3.561, 3.811, 19.592], [8.863, 1.807, 23.699], [5.71, 1.732, 17.938], [9.617, 3.853, 16.595], [3.87, 5.9, 15.468], [8.742, 8.147, 19.724], [1.862, 9.502, 23.637], [2.57, 5.936, 16.767], [8.864, 0.377, 22.166], [1.996, 5.239, 20.153], [6.917, 5.608, 18.061], [7.084, 4.235, 19.526], [3.614, 2.956, 23.275], [4.499, 7.726, 13.493], [5.179, 8.104, 19.876], [6.475, 6.387, 15.399], [7.147, 2.064, 14.51], [5.048, 6.245, 14.239], [7.419, 7.671, 16.158], [8.98, 6.148, 12.372], [10.476, 0.596, 18.674], [1.213, 9.065, 16.361], [3.902, 4.972, 18.067], [8.603, 0.226, 20.05], [9.085, 1.178, 18.917], [10.905, 3.335, 15.947], [7.81, 0.221, 16.1], [6.626, 7.32, 12.152], [6.592, 8.161, 17.707], [10.312, 6.976, 17.044], [6.839, 1.657, 12.907], [0.568, 9.85, 14.99], [9.088, 2.63, 19.318], [1.265, 7.32, 16.038], [6.3, 1.17, 15.979]]}, "run_times": ["melt and quench of 2 cells with the learned potential PET-MAD, 64 runs (166 atoms): 2,057 to 5,194 s each on 4 vCPUs (AMD EPYC, Intel Xeon).", "r²SCAN relaxation, 127 runs (166 atoms): 99 to 726 s each on 16 vCPUs (AMD EPYC, Intel Xeon).", "HSE06 single point, 4 runs (166 atoms): 439 to 823 s each on 16 vCPUs (AMD EPYC, Intel Xeon)."]}